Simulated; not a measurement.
{"formula": "Bi2Se3", "space_group": "Pnma", "property": "electric field gradients and quadrupole couplings", "method": {"name": "r²SCAN+rVV10", "program": "dft", "known_error": "In our tests on 74 crystals, 83 quadrupole couplings of various elements lay typically 10% from the measured ones, and within 25% four times in five, though small ones can be far off."}, "notes": ["The gradients are for atoms at rest. Vzz is the tensor's principal value of largest size. A coupling is the size of eQVzz/h, for the isotope's tabulated quadrupole moment Q (Stone, IAEA, INDC(NDS)-0833, 2021, and for Bi arXiv:2503.19488). A site's number counts its element's sites in the structure's order. The gradients are calculated with harder PAW data than usual, which can change the gradients at elements other than Bi by about a tenth.", "Spin–orbit coupling is left out, which can move the gradients at and beside Bi. In our tests it moved some heavy elements' by next to nothing, and Bi's in Bi₂Se₃ by over half.", "The remaining notes are on the crystal's structure and ground state.", "A real form can lie above another if it is made at high pressure or temperature. DFT can also misrank two forms, as r²SCAN puts rutile above anatase, and hcp Co above bcc.", "Without spin–orbit coupling, the gap in r²SCAN+rVV10 of a compound of Pb, Bi or Po can be far wider than the real one, as it is in PbTe and Bi₂Te₃.", "With spin–orbit coupling a gap in r²SCAN+rVV10 is usually too narrow, so it needn't be nearer the real one than the gap without."], "caution": "Some of these results are doubtful; see the notes after them.", "structure": {"cell": {"a": 11.963, "b": 4.121, "c": 11.541}, "sites": [["Bi", "4c", 0.0147, 0.25, 0.171], ["Bi", "4c", 0.3449, 0.25, 0.9614], ["Se", "4c", 0.0534, 0.25, 0.633], ["Se", "4c", 0.2161, 0.25, 0.3027], ["Se", "4c", 0.3745, 0.25, 0.5531]], "relaxed_in": "r²SCAN+rVV10", "starting_structure": "a measured one from the Crystallography Open Database"}, "values": {"sites": {"Bi1": {"Vzz_1e21_V_per_m2": 8.54, "asymmetry": 0.94, "Vzz_axis": "along c", "isotope": "209Bi", "quadrupole_coupling_size_MHz": 87.1, "highest_NQR_line_MHz": 13.4}, "Bi2": {"Vzz_1e21_V_per_m2": -23.3, "asymmetry": 0.02, "Vzz_axis": "at 20° to its shortest bond (to Se)", "isotope": "209Bi", "quadrupole_coupling_size_MHz": 237, "highest_NQR_line_MHz": 39.5}, "Se1": {"Vzz_1e21_V_per_m2": 13.3, "asymmetry": 0.79}, "Se2": {"Vzz_1e21_V_per_m2": -5.38, "asymmetry": 0.13}, "Se3": {"Vzz_1e21_V_per_m2": -18.7, "asymmetry": 0.12}}}, "ground_state": {"method": "r²SCAN+rVV10", "program": "dft", "energy_above_hull_meV_per_atom": 11, "magnetic_order": "none"}, "notes_on_the_results": {"notes": ["By Löwdin's projections, Bi1's p orbital along the axis of Vzz holds 0.77 electrons, and the two across it 0.78 each on average; Bi2's p orbital along the axis of Vzz holds 0.82 electrons, and the two across it 0.76 each on average. These counts move charge from anions to cations, so they compare only between sites with like neighbours, and to about 0.03 electron. So small an imbalance says little about the gradient.", "Where the asymmetry is near 1, Vzz's sign and axis say little.", "The remaining notes are on the crystal's structure and ground state.", "The crystal lies 11 meV per atom above another structure of this formula, a measured one (COD 9011965) in space group R-3m.", "The ground state's band edges weren't searched for again with spin–orbit coupling, so its gap with that may be too wide."]}, "run_times": {"this_property": ["r²SCAN+rVV10 single point with electric field gradients (20 atoms, 84 k-points, 800 eV cutoff): 45 s on 16 vCPUs (AMD EPYC).", "r²SCAN+rVV10 single point (20 atoms, 84 k-points): 40 s on 16 vCPUs (AMD EPYC).", "Together these used 23 vCPU-minutes."]}}